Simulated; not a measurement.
{"material": "amorphous Zn₅₇Ga₄₃ oxide", "family": "amorphous oxide semiconductors", "design": {"base": "Zn", "second": "Ga", "second_percent": 43, "third": null, "third_percent": 0, "fourth": null, "fourth_percent": 0}, "nominal_atomic_percent": {"Ga": 19.41, "O": 54.85, "Zn": 25.73}, "method": "One cell of this glass, which learned potentials quenched from the melt and DFT then relaxed. One cell's values scatter about the glass's. Springs kept the hot anions from pairing. So fast a quench leaves more disorder than a real glass has, and the composition may really crystallise or unmix. VASP then calculated the cells in r²SCAN+rVV10 at one k-point, without spin. A cell counts as relaxed if no force is over 0.15 eV/Å. A learned potential proposes how the ions follow a strain or a field, and directions in which it slides are pinned. That can leave one cell's modulus a fifth too high. The moduli are Voigt's averages, an upper bound. Neighbours are counted within 1.32 times the cation's usual distance to its three nearest anions, and their means are over the cations. The mean bond length averages each kind of bond's median. The formation energy is from the elements' crystals and molecules, whose runs had their own cutoff and k-meshes, with no correction. The electrons' responses are plain r²SCAN's. The spectrum is of independent electrons on a finer mesh, with the empty bands raised by HSE06's shift. Tauc's line is fitted where α is 30,000 to 200,000 per cm, and no gap is given where it ends well below the cells' lowest transitions. The index is at 633 nm, from ε∞ in a finite field, with that spectrum's dispersion.", "check_against_measurements": {"summary": "Against measurements on dense films and bulk glasses of oxides and oxynitrides, this method's mean error, and its root-mean-square error in a change, were: density 1% low and 5% (45 cases); Young's modulus 18% low and 21% (29 cases); index 1% high and 3% (34 cases); dielectric constant κ 3% low and 37% (76 cases); Tauc gap 13% low and 23% (31 cases, and 1 with no value). Over amorphous materials of all sorts, they were 1% high and 2% for 50 bond lengths, and 1% high and 13% for 53 coordination numbers. No formation energy or thermal conductivity was compared.", "properties": {"density": {"bar": "met", "least_change_taken_as_resolved": "12%"}, "Young's modulus": {"bar": "missed, with an error in a change of 21% (23% among films), against a bar of 11% and 64% for predicting no change", "least_change_taken_as_resolved": "26%"}, "refractive index": {"bar": "missed, with an error in a change of 4.1% among films, against a bar of 3.5% and 19% for predicting no change", "least_change_taken_as_resolved": "7%"}, "dielectric constant κ": {"bar": "missed, with an error in a change of 37% (45% among films), against a bar of 15% and 90% for predicting no change", "least_change_taken_as_resolved": "57%"}, "mean bond length": {"bar": "missed, with an error in a change of 2.7% among films, against a bar of 2% and 22% for predicting no change", "least_change_taken_as_resolved": "4%"}, "mean coordination number": {"bar": "missed, with an error in a change of 13% (15% among films), against a bar of 10% and 69% for predicting no change", "least_change_taken_as_resolved": "17%"}}}, "atoms_in_the_cell": {"Ga": 20, "O": 56, "Zn": 26}, "density_g_per_cm3": 5.238, "youngs_modulus_gpa": 89.793, "mean_coordination": 4.239, "mean_bond_length_angstrom": 1.927, "formation_energy_ev_per_atom": -1.781, "bulk_modulus_gpa": 104.733, "shear_modulus_gpa": 33.083, "failures": [], "structure_from_the_learned_potential": {"cubic_cell_side_angstrom": 10.85, "positions_angstrom": {"Ga": [[6.687, 8.815, 2.396], [0.351, 1.449, 2.884], [6.612, 6.066, 7.434], [10.359, 6.969, 1.039], [8.49, 8.273, 5.277], [9.103, 8.83, 8.196], [7.742, 3.031, 6.873], [7.47, 7.305, 10.513], [5.353, 0.388, 3.863], [9.447, 6.062, 7.053], [9.085, 2.429, 0.702], [1.301, 0.145, 8.041], [4.475, 9.949, 8.082], [2.812, 2.475, 9.643], [3.757, 7.398, 7.769], [2.287, 3.792, 3.883], [5.504, 1.81, 9.064], [8.5, 0.128, 3.308], [5.825, 6.485, 4.1], [10.349, 5.829, 3.923]], "O": [[5.14, 1.96, 2.797], [7.803, 7.425, 6.989], [2.187, 7.19, 8.847], [1.904, 4.057, 9.872], [4.918, 8.368, 8.961], [8.004, 8.872, 9.685], [2.58, 1.442, 0.357], [2.07, 8.719, 4.03], [9.852, 1.367, 4.206], [5.998, 0.796, 10.593], [10.218, 7.336, 8.212], [6.207, 7.838, 0.918], [0.741, 5.756, 0.587], [1.249, 5.241, 4.266], [3.763, 3.569, 5.074], [1.169, 0.031, 6.227], [4.118, 6.871, 3.4], [8.045, 9.88, 1.793], [7.095, 2.879, 5.17], [0.965, 1.806, 8.741], [4.117, 6.054, 0.138], [6.908, 5.912, 9.422], [9.756, 6.825, 5.374], [5.136, 9.746, 2.806], [5.808, 0.32, 7.804], [6.68, 3.041, 8.385], [2.894, 4.077, 2.127], [2.825, 10.388, 8.929], [4.761, 5.737, 8.008], [9.096, 4.649, 3.358], [0.007, 4.816, 7.266], [8.619, 6.414, 0.792], [10.646, 10.036, 8.681], [0.344, 10.63, 2.16], [8.097, 4.817, 7.258], [3.792, 2.15, 8.072], [9.117, 0.75, 10.627], [2.802, 6.408, 6.349], [7.529, 3.583, 0.637], [9.532, 3.237, 9.784], [10.705, 2.698, 1.594], [1.95, 2.022, 3.531], [4.639, 3.076, 10.316], [7.04, 0.092, 4.55], [9.458, 9.567, 4.234], [10.757, 8.51, 0.18], [5.831, 5.687, 5.706], [6.022, 5.024, 2.887], [8.722, 9.718, 6.62], [10.588, 7.26, 2.82], [3.04, 8.82, 0.821], [4.028, 0.463, 5.097], [3.83, 8.93, 6.674], [7.123, 7.802, 3.937], [8.094, 1.72, 2.293], [8.825, 1.523, 7.099]], "Zn": [[5.062, 4.86, 9.768], [4.511, 7.987, 10.791], [0.276, 3.729, 8.807], [9.729, 1.367, 8.857], [3.386, 2.125, 1.934], [7.806, 5.048, 1.937], [10.109, 0.157, 5.797], [1.272, 6.136, 7.461], [10.135, 10.215, 0.61], [0.757, 8.384, 9.354], [7.452, 10.461, 10.702], [7.265, 0.215, 6.525], [8.585, 2.889, 3.89], [5.618, 3.475, 4.098], [2.413, 6.861, 4.513], [2.751, 10.468, 0.097], [7.857, 4.18, 9.585], [4.269, 5.462, 1.937], [1.143, 3.937, 0.944], [4.107, 4.942, 6.35], [3.481, 8.711, 2.662], [2.296, 5.981, 10.397], [0.272, 9.052, 3.312], [3.691, 1.886, 6.229], [6.273, 2.122, 1.149], [2.681, 9.919, 5.43]]}}, "structure_relaxed_by_dft": {"cubic_cell_side_angstrom": 10.815, "positions_angstrom": {"Ga": [[6.672, 8.791, 2.386], [0.35, 1.446, 2.869], [6.582, 6.048, 7.416], [10.326, 6.949, 1.031], [8.464, 8.262, 5.258], [9.086, 8.812, 8.177], [7.718, 3.017, 6.861], [7.441, 7.283, 10.474], [5.338, 0.39, 3.836], [9.42, 6.047, 7.032], [9.036, 2.43, 0.7], [1.318, 0.149, 8.017], [4.493, 9.911, 8.062], [2.792, 2.464, 9.625], [3.759, 7.37, 7.735], [2.272, 3.767, 3.886], [5.476, 1.801, 9.035], [8.481, 0.134, 3.293], [5.808, 6.464, 4.086], [10.306, 5.811, 3.919]], "O": [[5.12, 1.964, 2.783], [7.776, 7.412, 6.969], [2.194, 7.178, 8.816], [1.908, 4.065, 9.83], [4.95, 8.326, 8.928], [7.977, 8.852, 9.656], [2.541, 1.431, 0.372], [2.062, 8.692, 4.009], [9.822, 1.374, 4.199], [5.921, 0.758, 10.56], [10.201, 7.305, 8.203], [6.184, 7.791, 0.927], [0.756, 5.745, 0.595], [1.232, 5.215, 4.269], [3.75, 3.54, 5.07], [1.183, 0.041, 6.201], [4.101, 6.849, 3.386], [8.039, 9.846, 1.766], [7.053, 2.841, 5.165], [0.979, 1.811, 8.72], [4.122, 6.029, 0.14], [6.877, 5.892, 9.385], [9.746, 6.831, 5.367], [5.111, 9.727, 2.758], [5.809, 0.332, 7.766], [6.656, 3.04, 8.377], [2.876, 4.062, 2.128], [2.839, 10.351, 8.909], [4.729, 5.692, 7.993], [9.039, 4.64, 3.362], [0.016, 4.787, 7.212], [8.596, 6.369, 0.766], [10.621, 10.015, 8.658], [0.356, 10.599, 2.128], [8.074, 4.8, 7.24], [3.782, 2.155, 8.049], [9.055, 0.755, 10.582], [2.792, 6.393, 6.319], [7.477, 3.578, 0.618], [9.516, 3.239, 9.755], [10.661, 2.707, 1.595], [1.954, 1.991, 3.535], [4.627, 3.051, 10.327], [7.021, 0.065, 4.526], [9.438, 9.541, 4.209], [10.714, 8.494, 0.178], [5.812, 5.66, 5.693], [6.0, 5.0, 2.877], [8.711, 9.701, 6.599], [10.549, 7.24, 2.813], [2.998, 8.755, 0.801], [4.025, 0.452, 5.083], [3.851, 8.901, 6.639], [7.102, 7.786, 3.932], [8.055, 1.72, 2.286], [8.821, 1.522, 7.076]], "Zn": [[5.057, 4.825, 9.75], [4.498, 7.961, 10.751], [0.284, 3.725, 8.765], [9.708, 1.358, 8.836], [3.356, 2.107, 1.945], [7.769, 5.033, 1.925], [10.09, 0.175, 5.783], [1.261, 6.133, 7.433], [10.051, 10.178, 0.619], [0.778, 8.362, 9.339], [7.396, 10.426, 10.659], [7.251, 0.222, 6.491], [8.546, 2.877, 3.884], [5.597, 3.464, 4.088], [2.39, 6.835, 4.484], [2.717, 10.423, 0.118], [7.858, 4.19, 9.547], [4.25, 5.436, 1.931], [1.148, 3.927, 0.94], [4.083, 4.916, 6.332], [3.465, 8.671, 2.641], [2.307, 5.969, 10.365], [0.277, 9.031, 3.286], [3.674, 1.865, 6.214], [6.197, 2.145, 1.105], [2.682, 9.873, 5.407]]}}, "run_times": ["melt and quench on the learned potential PET-MAD-S 1.6 (with VASP's single points, to correct its pressure), 6 runs (102 to 104 atoms): 1,926 to 5,199 s each on 16 vCPUs (AMD EPYC, Intel Xeon).", "r²SCAN+rVV10 relaxation in VASP, 6 runs (102 to 104 atoms): 949 to 1,533 s each on 16 vCPUs (AMD EPYC, Intel Xeon).", "r²SCAN response to a field in VASP, 4 runs (102 to 104 atoms): 1,469 to 4,983 s each on 16 vCPUs (AMD EPYC, Intel Xeon).", "r²SCAN+rVV10 force constants in VASP, 4 runs (102 to 104 atoms): 1,203 to 3,225 s each on 16 vCPUs (AMD EPYC, Intel Xeon).", "r²SCAN+rVV10 elastic constants in VASP, 6 runs (102 to 104 atoms): 2,086 to 3,724 s each on 16 vCPUs (AMD EPYC, Intel Xeon).", "HSE06 levels in VASP, 4 runs (102 to 104 atoms): 259 to 373 s each on 16 vCPUs (AMD EPYC, Intel Xeon).", "r²SCAN optical spectrum in VASP, 4 runs (102 to 104 atoms): 1,265 to 2,933 s each on 16 vCPUs (AMD EPYC, Intel Xeon)."]}